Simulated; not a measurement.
{"material": "Fm-3m La(111) on Pm-3m TiRu(111)", "family": "joints between two conductors", "design": {"substrate": "TiRu", "film": "La Fm-3m", "fit": 1}, "method": "One abrupt interface between two stoichiometric slabs in vacuum, at 0 K, with the film strained to the substrate. Indices are on the axes of each space group's standard setting. Each crystal was relaxed beforehand in r²SCAN+rVV10 in VASP. The learned potential PET-MAD ranked its faces and endings, and with D3 chose the arrangement, and but for magnetic metals and some other magnets set the film's thinning and inner displacements and each slab's far face, which DFT holds as they are. r²SCAN+rVV10 in our DFT code (PAW, 480 eV, dipole correction) relaxed up to 6 Å on each side of the interface, and the same atoms of each slab alone, for up to three pairs of endings. The values are those of the pair with the highest work of separation less the cost of its two cuts, which is the potential's less what the bare slabs gain in DFT.", "check_against_measurements": {"summary": "The works were compared with published values for 30 pairs. The 6 pairs of solid elements, whose values rest on estimated surface energies, were 0.27 J/m² off (root mean square), but the 24 of a metal on a carbide, nitride or boride, mostly measured as liquid drops and then raised by 28% (the median by which the solid metals' calculated surface energies exceed their liquids' measured surface tensions), were 1.3 J/m² too high on average, and their differences hardly beat predicting none (1.15 against 1.26 J/m²). The work functions of 41 faces, nearly all of elements, were 0.31 eV off, and 0.11 eV too low on average. Works between other compounds, and the distance, are unchecked. About a fifth of the library was added after this comparison: most of its magnets, ordered alloys and semimetals, every crystal of over 24 atoms, and those with Pr, Nd or a noble gas.", "properties": {"work of separation": {"bar": "missed, with an error in a change of 1.18 J/m², against a bar of 0.45 and 1.44 for predicting no change", "least_change_taken_as_resolved": "1.45 J/m²"}, "contact potential": {"bar": "missed, with an error in a change of 0.41 eV, against a bar of 0.30 and 0.82 for predicting no change", "least_change_taken_as_resolved": "0.45 eV"}}}, "warnings": ["Nothing tests how far the two crystals would react in time, or whether this interface could be grown. Other faces, endings or oxygen contents can give very different values."], "caution": "Some of these results are doubtful; see the notes after them.", "substrate": {"formula": "TiRu", "space_group": "Pm-3m", "lattice_lengths_A": [3.064, 3.064, 3.064], "face": "(111)", "cells_in_the_ending": 1, "outer_planes_before_relaxing": "Ru, Ti at 0.9 Å, Ru at 1.8 Å, Ti at 2.7 Å", "on_the_relaxed_bare_face": "each element's outermost atom lies at a depth of 0.0 Å for Ru and 0.7 Å for Ti", "bare_work_function_eV": 4.23}, "film": {"formula": "La", "space_group": "Fm-3m", "lattice_lengths_A": [5.255, 5.255, 5.255], "face": "(111)", "cells_in_the_ending": 1, "outer_planes_before_relaxing": "La, La at 3.0 Å", "note": "The lattice lengths are the unstrained crystal's, and the bare levels the strained film's.", "bare_work_function_eV": 3.38}, "fit": "4 cells of La(111) on 3 of TiRu(111), with [1-10] along [1-21], in 48.8 Å² and 58 atoms; the film is strained by +1.0% and +1.0% in the plane and −0.8% along its normal", "values": {"work_of_separation_J_per_m2": 3.84, "shortest_distance_across_A": 2.49, "contact_potential_eV": -0.86}, "standard_errors": {}, "definitions": {"work_of_separation_J_per_m2": "The energy to part the interface into two relaxed slabs, with the film still strained.", "shortest_distance_across_A": "The shortest distance between an atom of the substrate and one of the film.", "contact_potential_eV": "The film's work function less the substrate's, on the bare faces that join."}, "search": ["the learned potential PET-MAD, with D3's dispersion, relaxed 32 placings of 2 pairs of endings, and has a work of separation of 3.95 J/m² for this one", "TiRu ends, before relaxing and in one cell of its face, in Ru, Ti at 0.9 Å, Ru at 1.8 Å, Ti at 2.7 Å"], "other_endings": ["in the same DFT with TiRu ending in Ti, Ru at 0.9 Å, Ti at 1.8 Å, Ru at 2.7 Å, which ranks 1.27 J/m² behind: contact potential −0.12 eV and work of separation 2.60 J/m², with a bare work function of 3.50 eV for TiRu and La–Ti nearest across (its joined cell's furthest atom, of La, moved 1.15 Å; less sure, for a rearranged bare slab)"], "bonding": "shortest distance across 2.49 Å (La–Ru, the film's atom first); contacts within 1.17 times their covalent radii and 0.7 Å of both atoms' shortest: La–Ru 6.2 per nm² at 2.49–2.51 Å, La–Ti 2.1 per nm² at 3.19 Å", "structure": {"cell_A": [[0.0, 7.504, 0.0], [-6.499, -3.752, 0.0], [0.0, 0.0, 35.84]], "symbols": "Ti Ru Ti Ru Ti Ru Ti Ru Ti Ru Ti Ru Ti Ru Ti Ru Ti Ru Ti Ru Ti Ru Ti Ru Ti Ru Ti Ru Ti Ru Ti Ru Ti Ru Ti Ru Ti Ru Ti Ru Ti Ru La La La La La La La La La La La La La La La La", "substrate_atoms": 42, "positions_from_the_learned_potential_A": [[-4.33, 2.5, 7.01], [-2.17, 1.25, 7.86], [-4.33, 0.0, 8.56], [-4.33, 2.5, 9.51], [-2.17, 1.25, 10.37], [-4.33, -0.0, 11.28], [-4.33, 2.5, 12.16], [-2.17, 1.25, 13.04], [-4.33, 0.0, 13.93], [-4.33, 2.5, 14.79], [-2.14, 1.26, 15.69], [-4.31, 0.01, 16.52], [-4.33, 2.5, 17.41], [-2.14, 1.26, 18.23], [-6.5, -1.25, 7.01], [-4.33, 5.0, 7.86], [-6.5, -3.75, 8.56], [-0.0, 2.5, 9.51], [-4.33, -2.5, 10.37], [-6.5, 3.75, 11.28], [-6.5, -1.25, 12.16], [-4.33, -2.5, 13.04], [-0.0, 7.5, 13.93], [-0.0, 2.5, 14.81], [-4.35, -2.49, 15.7], [-6.5, 3.72, 16.52], [-6.5, -1.24, 17.56], [-4.36, -2.48, 18.24], [-2.17, 6.25, 7.01], [-0.0, 5.0, 7.86], [-2.17, 3.75, 8.56], [-2.17, 6.25, 9.51], [-0.0, 5.0, 10.37], [-2.17, 3.75, 11.28], [-2.17, 6.25, 12.16], [-0.0, 5.0, 13.04], [-2.17, 3.75, 13.93], [-2.16, 6.25, 14.79], [-6.5, 1.23, 15.7], [-2.19, 3.77, 16.52], [-2.17, 6.25, 17.42], [-6.5, 1.22, 18.24], [-5.21, -2.73, 28.83], [-3.03, 4.77, 26.07], [-5.28, 1.04, 23.22], [-6.47, -1.24, 20.79], [-5.21, 1.03, 28.83], [-3.03, 1.02, 26.07], [-5.13, -2.83, 23.25], [-6.49, 3.26, 19.8], [-1.96, -0.85, 28.83], [-6.28, 2.9, 26.07], [-2.0, 2.71, 23.29], [-3.87, 0.28, 19.82], [-1.96, 2.9, 28.83], [-6.28, -0.86, 26.07], [-1.98, -0.89, 23.06], [-2.64, 4.0, 19.85]], "relaxed_positions_A": [[-4.33, 2.5, 7.01], [-2.17, 1.25, 7.86], [-4.33, 0.0, 8.56], [-4.33, 2.5, 9.51], [-2.17, 1.25, 10.37], [-4.33, -0.0, 11.28], [-4.33, 2.5, 12.16], [-2.17, 1.25, 13.04], [-4.33, 0.0, 13.93], [-4.33, 2.5, 14.79], [-2.14, 1.26, 15.68], [-4.31, 0.01, 16.53], [-4.33, 2.51, 17.4], [-2.13, 1.27, 18.23], [-6.5, -1.25, 7.01], [-4.33, 5.0, 7.86], [-6.5, -3.75, 8.56], [-0.0, 2.5, 9.51], [-4.33, -2.5, 10.37], [-6.5, 3.75, 11.28], [-6.5, -1.25, 12.16], [-4.33, -2.5, 13.04], [0.0, 7.5, 13.93], [0.0, 2.5, 14.82], [-4.35, -2.49, 15.68], [-6.49, 3.73, 16.53], [-6.49, -1.25, 17.57], [-4.36, -2.48, 18.25], [-2.17, 6.25, 7.01], [-0.0, 5.0, 7.86], [-2.17, 3.75, 8.56], [-2.17, 6.25, 9.51], [-0.0, 5.0, 10.37], [-2.17, 3.75, 11.28], [-2.17, 6.25, 12.16], [0.0, 5.0, 13.04], [-2.17, 3.75, 13.93], [-2.16, 6.25, 14.79], [-6.5, 1.23, 15.68], [-2.19, 3.76, 16.53], [-2.17, 6.25, 17.4], [-6.49, 1.21, 18.24], [-5.32, -2.75, 29.12], [-3.14, 4.75, 26.36], [-5.34, 0.95, 23.33], [-6.44, -1.25, 20.75], [-5.32, 1.0, 29.12], [-3.14, 1.0, 26.36], [-5.2, -2.98, 23.36], [-6.5, 3.11, 19.86], [-2.07, -0.87, 29.12], [-6.39, 2.87, 26.36], [-2.1, 2.65, 23.35], [-3.74, 0.36, 19.89], [-2.07, 2.88, 29.12], [-6.39, -0.88, 26.36], [-2.06, -0.95, 23.2], [-2.72, 4.08, 19.9]], "largest_force_eV_per_A": 0.049}, "notes_on_the_results": {"warnings": ["The joined cell has rearranged, moving an atom of La in La by 2.4 Å, and another search could end elsewhere.", "Alone, the slab of La has rearranged, moving an atom of La by 2.2 Å, much as in the joined cell. Its bare levels are that slab's, and the work is measured against it."]}, "run_times": ["structure search with the learned potential PET-MAD and D3 (58 atoms): 133 s on 16 vCPUs (AMD EPYC).", "r²SCAN+rVV10 relaxation of a slab in our DFT code, 4 runs (42 to 58 atoms): 52 to 792 s each on 16 vCPUs (AMD EPYC, Intel Xeon).", "r²SCAN+rVV10 single point of a slab in our DFT code, 4 runs (42 to 58 atoms): 58 to 232 s each on 16 vCPUs (AMD EPYC, Intel Xeon).", "r²SCAN+rVV10 relaxation of a slab in our DFT code (16 atoms): 348 s on 16 vCPUs (Intel Xeon).", "r²SCAN+rVV10 single point of a slab in our DFT code (16 atoms): 104 s on 16 vCPUs (Intel Xeon)."]}